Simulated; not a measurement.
{"formula": "LaRu2P2", "space_group": "I4/mmm", "property": "surface energy and work function", "of": {"face": "(1 0 1)", "termination": "P, with Ru at 0.40 Å beneath it as cut"}, "method": {"name": "r²SCAN on a slab", "program": "dft", "known_error": "In our r²SCAN tests, work functions were 0.2 eV too low on average and up to 0.7 (37 faces of 16 crystals), and five elements' mean surface energies within 21% of measurement; compounds' are untested."}, "notes": ["The surface stress is rough: in our test on one face of a metal, it went from 0.8 to 1.9 N/m with the mesh and the thickness.", "The slab is bare and stoichiometric. A learned potential (PET-OMat) chose its cut and starting positions, from which r²SCAN relaxed it. A reconstruction may have been missed, and no other thickness was tried."], "values": {"surface_energy_J_per_m2": 1.63, "work_function_eV": 4.57, "tensile_surface_stress_averaged_over_directions_N_per_m": 1.6, "outer_atoms_move_out_from_slab_middle_A": {"P": 0.0}}, "structure": {"cell": {"a": 4.027, "c": 10.958}, "sites": [["La", "2a", 0, 0, 0], ["Ru", "4d", 0, 0.5, 0.25], ["P", "4e", 0, 0, 0.3547]], "relaxed_in": "r²SCAN", "starting_structure": "a calculated one from the Materials Project", "slab": {"atoms": 20, "thickness_A": 15.1, "surface_cell": {"a": 4.03, "b": 6.17, "gamma": 109.0}}}, "ground_state": {"method": "r²SCAN", "program": "dft", "energy_above_hull_meV_per_atom": 0, "magnetic_order": "none"}, "notes_on_the_results": {"notes": ["The cut breaks 17.0 La–P (3.26 Å), 8.5 La–Ru (3.40 Å), 8.5 Ru–P (2.32 Å), 8.5 Ru–Ru (2.85 Å) and 4.3 La–La (4.03 Å) bonds per nm², for the two new faces together."]}, "run_times": {"this_property": ["The learned potential PET-OMat, first guess at the structure, which DFT may not use (5 atoms): 9 s on 4 vCPUs (Intel Xeon).", "The learned potential PET-OMat, screening and relaxations of candidate slabs, 3 runs (at most 112 atoms): from 38 s (1 face) to 2.3 min (12 faces) on 16 vCPUs (Intel Xeon), summing to 3.9 min.", "r²SCAN relaxation in a fixed cell, 4 runs (cell with vacuum): from 14 s (15 atoms, 81 k-points, 5 steps) to 74 s (30 atoms, 45 k-points, 8 steps) on 16 vCPUs (AMD EPYC), summing to 2.7 min.", "r²SCAN single point, 4 runs: from 31 s to 64 s (both of those: 5 atoms, 2,352 k-points) on 4 vCPUs (AMD EPYC), summing to 3.1 min.", "r²SCAN single point, 4 runs: from 28 s (10 atoms, 1,176 k-points) to 53 s (30 atoms, 98 k-points, cell with vacuum) on 16 vCPUs (AMD EPYC), summing to 2.6 min.", "Together these used 2.7 vCPU-hours.", "These runs were for 4 cuts of its faces together."]}}